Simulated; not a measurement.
{"material": "amorphous Al₅₉P₂₃Si₁₈ oxide", "nominal_atomic_percent": {"Al": 20.92, "O": 64.54, "P": 8.16, "Si": 6.38}, "how_its_cells_were_made": "The learned potential PET-MAD-S 1.6 cooled 6 melts of about 97 atoms (starting temperature 3400 to 4500 K) at 75 to 99 K/ps, with its pressure corrected to DFT's, to 45% of their starting temperature, and then to 300 K in a few ps. VASP, in r²SCAN+rVV10 without spin, then relaxed each glass's atoms and volume at 0 K. Springs kept the hot anions from pairing. So fast a quench leaves more disorder than a real glass has, and the composition may really crystallise or unmix.", "cells": 6, "density": {"method": "The volume that VASP's r²SCAN+rVV10 gave after the learned potential's quench.", "known_error": "It was 4% from the measured density (root mean square) in 45 oxide glasses and dense films.", "g_per_cm3": 2.73}, "thermal_conductivity": {"method": "Calculated by the harmonic theory of Allen and Feldman, in r²SCAN+rVV10 without spin, by our plane-wave PAW DFT code. That relaxed each cell's atoms again at its volume, to 0.003 eV/Å, and found its force constants by perturbation theory, at 500 eV and Γ. They were interpolated to 4×4×4 wavevectors, with the long-ranged forces of the Born charges. A mode's diffusivity sums its couplings to the others by the heat flux, and we gave that sum's delta function a Gaussian's standard deviation of 1.5 to 1.6 meV, which is four spacings of the lower half of the modes. The modes have Bose–Einstein statistics, and the structure is frozen at every temperature. Anharmonicity, the long free paths of sound waves, any electrons' heat and a film's interfaces are left out.", "known_error": "It usually reads low, and it failed its check on films. For about 55 bulk oxide glasses at room temperature, it gave a median 0.8 of the measured value, and 0.65 to 1.1 for eight in ten. About a quarter of those were measured as diffusivities, which we multiplied by our own heat capacities. For 19 oxide and nitride films the median was 0.8 too, but that range was 0.5 to 1.6, and it predicted the changes between one laboratory's films no better than assuming none. In–Zn and In–Ga–Zn oxides read 0.45 to 0.75, and no oxide of Hf or Zr could be checked. Other temperatures are nearly unchecked, and the cold values can be much lower still, as Si₃N₄'s was at 100 K.", "numerical_tests": "In tests on three to fourteen oxide cells each, other k-points, a higher cutoff or HSE06 moved the value at 300 K by under 2%. Twice the atoms moved Al₂O₃'s by 2%, and SiO₂'s by −1 ± 8%. VASP's force constants, with our own sum, agreed within 3% in two cells.", "cautions": ["Some of these results are doubtful; see the notes after them."], "at_300_k_w_per_m_k": 1.03, "its_standard_error_over_the_cells": 0.02, "by_cell_at_300_k_w_per_m_k": {"1": 1.01, "2": 1.06, "3": 1.05, "4": 0.957, "5": 1.03, "6": 1.05}, "thermal_diffusivity_at_300_k_mm2_per_s": 0.497, "by_temperature_w_per_m_k": {"100 K": 0.473, "150 K": 0.682, "200 K": 0.834, "250 K": 0.944, "300 K": 1.03, "400 K": 1.13, "500 K": 1.2, "600 K": 1.24}, "notes_on_the_results": {"cautions": ["In cell 3, some interpolated modes away from Γ are imaginary, and are left out."]}}, "minimum_thermal_conductivity": {"method": "Cahill and Pohl's formula, for comparison, with the speeds of sound from Voigt's averages of VASP's r²SCAN+rVV10 elastic constants. For those a learned potential proposed how the ions follow a strain.", "known_error": "For about 75 oxides and nitrides, the value at 300 K was a median 1.0 times the measured one, and 0.7 to 1.6 for eight in ten. Such cells' Young's moduli average about a fifth under the measured ones, so the speeds are probably a tenth low.", "longitudinal_and_transverse_speeds_km_per_s": [6.59, 3.71], "at_300_k_w_per_m_k": 1.2, "at_high_temperature_w_per_m_k": 1.5}, "thermodynamics": {"method": "Our harmonic sums over the same r²SCAN+rVV10 modes of our DFT code, at constant volume.", "known_error": "They weren't checked against measurements. They leave out anharmonicity, expansion, the glass transition and the configurational entropy.", "heat_capacity_j_per_g_k": {"100 K": 0.252, "150 K": 0.411, "200 K": 0.547, "250 K": 0.661, "300 K": 0.755, "400 K": 0.892, "500 K": 0.983, "600 K": 1.04}, "vibrational_entropy_at_300_k_j_per_k_and_mole_of_atoms": 13.9, "zero_point_energy_mev_per_atom": 99.1}, "vibrations": {"method": "Our sums over the same harmonic r²SCAN+rVV10 modes and Allen–Feldman diffusivities of our DFT code, with the cells pooled. A participation ratio is 1 where all atoms share a mode's energy equally.", "known_error": "They weren't checked against measurements. In four cells of various glasses, VASP's wavenumbers agreed within about 5 cm⁻¹ (root mean square). So small a cell describes the lowest band poorly, and overstates a localised mode's participation ratio.", "columns": ["per cent of the modes", "their mean diffusivity in mm²/s", "per cent of the conductivity at 300 K", "their mean participation ratio at Γ", "per cent of the infrared intensity at Γ, by the Born charges of every cell"], "by_wavenumber_per_cm": {"0 to 100": [4.4, 0.994, 14.2, 0.44, 0.3], "100 to 200": [12.2, 0.702, 26.8, 0.5, 1.2], "200 to 300": [12.9, 0.559, 21.0, 0.47, 3.0], "300 to 400": [12.8, 0.465, 15.5, 0.46, 5.8], "400 to 500": [11.3, 0.361, 9.2, 0.45, 10.7], "500 to 600": [9.0, 0.318, 5.5, 0.38, 8.4], "600 to 700": [8.9, 0.296, 4.1, 0.35, 8.7], "700 to 800": [7.4, 0.21, 2.0, 0.26, 9.7], "800 to 900": [3.8, 0.131, 0.5, 0.11, 7.8], "900 to 1000": [3.1, 0.087, 0.2, 0.07, 8.2], "1000 to 1100": [6.1, 0.125, 0.4, 0.12, 16.0], "1100 to 1200": [6.1, 0.213, 0.5, 0.14, 15.3], "1200 to 1300": [2.0, 0.269, 0.2, 0.1, 4.7], "1300 to 1400": [0.1, 0.027, 0.0, 0.03, 0.1]}}, "dielectric_response": {"method": "Perturbation theory in r²SCAN+rVV10 by our DFT code, on a shifted 2×2×2 mesh, with the ions' part from the harmonic modes at Γ. One soft mode can dominate that part in a cell, so these are medians over every cell.", "known_error": "These weren't themselves checked against measurements. In 356 oxide cells both constants were a median 2% above those of a method in VASP, whose static constant erred by about 25% against measured oxides. That one was 1.6 to 1.8 times too high for five of nine films with much La or Zr, and only 0.4 to 0.6 of the four highest measured constants, those of Nb₂O₅, SrTa₂O₆, LaLuO₃ and a bismuth borate.", "electronic_dielectric_constant": 2.48, "static_dielectric_constant": 6.31, "mean_born_charges_e": {"Al": 2.81, "O": -1.67, "P": 3.52, "Si": 3.16}}, "run_times": ["r²SCAN+rVV10 relaxation, perturbation theory with a field and Allen–Feldman sums in our DFT code, 6 runs (96 to 104 atoms): 367 to 496 s each on 16 vCPUs (AMD EPYC)."]}